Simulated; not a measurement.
{"formula": "Nb2O5", "space_group": "P2_1/m", "property": "dielectric response", "method": {"name": "r²SCAN perturbation theory for the field, and r²SCAN+rVV10 finite displacements for the vibrations, at 0 K", "program": "dft", "known_error": "In our tests against measurements, in r²SCAN, electronic permittivities under 5, in transition metals' compounds, were typically 10% off (4 crystals), and static ones from 20 to 40 were 16% off (20, mostly measured at room temperature)."}, "notes": ["The indices and the reflectance, at normal incidence, hold well below the gap and above the vibrations, and the polarisability is by Clausius and Mossotti's relation. A single permittivity is a mean over directions, and the single index and the reflectance follow from the mean electronic permittivity. The principal indices are listed lowest first, and the birefringence is their spread.", "Tensors have x along a and y in the plane of a and b, and a Born tensor is that of the atom at its site's listed position, with a row for each direction of the field. An element's sites are numbered in the structure's order.", "The listed frequencies are harmonic, at Γ and transverse, with each degenerate set given once. Stability away from Γ wasn't calculated.", "The remaining notes are on the crystal's structure and ground state.", "In a wide-gap oxide of Ti, V, Nb, Ta, Mo or W, the gap in r²SCAN+rVV10 is typically 0 to 15% below the measured edge of absorption, by our tests."], "caution": "The crystal's structure or ground state is in some doubt; see the notes after the results.", "structure": {"cell": {"a": 6.658, "b": 3.792, "c": 6.843, "beta": 90.36}, "sites": [["Nb", "2e", 0.1984, 0.25, 0.106], ["Nb", "2e", 0.734, 0.25, 0.3088], ["O", "2e", 0.0327, 0.25, 0.3223], ["O", "2e", 0.251, 0.25, 0.7914], ["O", "2e", 0.459, 0.25, 0.1729], ["O", "2e", 0.6712, 0.25, 0.5511], ["O", "2e", 0.8585, 0.25, 0.9682]], "relaxed_in": "r²SCAN+rVV10", "starting_structure": "a calculated one from the Materials Project"}, "values": {"static_permittivity": 20.6, "electronic_permittivity": 4.96, "ionic_permittivity": 15.6, "refractive_index": 2.23, "principal_refractive_indices": [2.09, 2.239, 2.344], "birefringence": 0.254, "reflectance_below_the_gap": 0.145, "electronic_polarisability_Å3_per_formula_unit": 11.7, "static_permittivity_tensor": [[26.5, 0, -1.94], [0, 26.1, 0], [-1.94, 0, 9.14]], "electronic_permittivity_tensor": [[5.46, 0, -0.2], [0, 5.01, 0], [-0.2, 0, 4.41]], "born_charges_e": [{"site": "Nb1", "mean": 6.28, "tensor": [[6.98, 0, -1.34], [0, 6.63, 0], [0.23, 0, 5.24]]}, {"site": "Nb2", "mean": 6.05, "tensor": [[7.19, 0, 0.68], [0, 6.02, 0], [-0.83, 0, 4.94]]}, {"site": "O1", "mean": -2.47, "tensor": [[-4.32, 0, 1.85], [0, -1.17, 0], [0.99, 0, -1.93]]}, {"site": "O2", "mean": -2.71, "tensor": [[-1.41, 0, 0.27], [0, -4.56, 0], [0.3, 0, -2.16]]}, {"site": "O3", "mean": -2.7, "tensor": [[-5.71, 0, -1.64], [0, -1.07, 0], [-0.97, 0, -1.3]]}, {"site": "O4", "mean": -1.63, "tensor": [[-1.06, 0, 0.26], [0, -0.82, 0], [0.56, 0, -3.01]]}, {"site": "O5", "mean": -2.83, "tensor": [[-1.66, 0, -0.09], [0, -5.03, 0], [-0.28, 0, -1.78]]}], "infrared_active_frequencies_cm-1": [113, 162, 180, 212, 222, 248, 263, 277, 304, 323, 441, 478, 495, 525, 607, 653, 889, 980], "permittivity_that_each_adds": [0.77, 0.33, 2.17, 0.09, 4.94, 1.61, 0.09, 0.0, 0.1, 0.22, 0.7, 2.41, 0.28, 0.28, 0.05, 1.24, 0.24, 0.07], "other_optical_frequencies_cm-1": [96, 97, 141, 159, 184, 197, 228, 251, 278, 290, 300, 304, 343, 412, 464, 527, 538, 641, 695, 900, 967], "highest_polar_longitudinal_frequency_cm-1": 1025}, "measured": ["Measured on Nb2O5 (H, P2/m): highest zone-centre phonon 995 cm⁻¹ (298 K).", "Measured on Nb2O5 (B, C2/c): refractive index 2.64 (at 632.8 nm).", "Measured on Nb2O5 (amorphous): static permittivity 41.4 (ac value).", "Measured on Nb2O5 (amorphous): static permittivity 40."], "ground_state": {"method": "r²SCAN+rVV10", "program": "dft", "energy_above_hull_meV_per_atom": 68, "magnetic_order": "none"}, "notes_on_the_results": {"notes": ["Light that passes straight through the layers has indices of 2.239 and 2.334, which differ by 0.095.", "For a field straight across the layers the static permittivity is 9.14. Of the 15.6 that the ions add to the mean permittivity, 4.94 comes from the vibration at 222 cm⁻¹ (kinetic energy 55% Nb and 45% O), 2.41 from that at 478 cm⁻¹ (92% O) and 2.17 from that at 180 cm⁻¹ (69% O and 31% Nb). The lowest vibration that adds 0.1 or more is at 113 cm⁻¹ (80% Nb and 20% O), and adds 0.77. The polar vibrations' mean frequency, weighted by what each adds and taken over inverse squares, is 230 cm⁻¹.", "The lowest optical vibration's kinetic energy is 90% Nb and 10% O, and the highest one's 88% O and 12% Nb.", "The structure's symmetry forbids piezoelectricity.", "The remaining notes are on the crystal's structure and ground state.", "The crystal's relaxation moved far from the starting structure.", "The crystal lies 68 meV per atom above another structure of this formula, a measured one (COD 1528678) in space group C2/c."]}, "run_times": {"this_property": ["r²SCAN+rVV10 finite-difference Γ-point phonons with their ground state (14 atoms, 48 k-points): 48 s on 16 vCPUs (AMD EPYC).", "r²SCAN DFPT permittivity and Born charges with their ground state (14 atoms, 48 k-points, further k-points of its own for the field's response): 11 s on 16 vCPUs (AMD EPYC).", "Together these used 16 vCPU-minutes."]}}